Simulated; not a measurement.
{"formula": "Ti3Mn4Al", "space_group": "P4/mmm", "property": "relaxed structure and formation energy", "method": {"name": "r²SCAN", "program": "dft", "known_error": "On magnetic metals in our tests, it missed measured formation enthalpies by 0.08 eV per atom and volumes by 2% on average. Its competing phases and elements may have used any of our builds. Put on one zero, their energies agreed within 0.13 meV per atom in nine of ten, but about one magnetic run in fifty ended in another state."}, "notes": ["A learned potential took the relaxation's first steps, and DFT finished it. No distortion of lower symmetry was looked for, except any that an order of spins or orbitals brings, so the crystal may be unstable against one.", "In our tests the cohesive energies of 22 transition metals missed by 0.4 eV per atom on average, and a compound carries its elements' errors in proportion.", "The states at the Fermi level are averaged over about 0.1 eV.", "A label such as Ti1 counts that element's sites, in the structure's order.", "The formation energy is relative to ω-Ti (lower in r²SCAN than its usual form), antiferromagnetic δ-Mn (lower in r²SCAN than its usual form) and fcc Al.", "Our list of phases has no other structure of this formula, so none was compared.", "r²SCAN can give a metal moments that are too large, or that the real one lacks, and can choose the wrong order.", "r²SCAN's large moments on Mn made several metals' volumes over 5% too large in our tests."], "caution": "Some of these results are doubtful; see the notes after them.", "values": {"formation_energy_eV_per_atom": -0.188, "energy_above_hull_meV_per_atom": 51, "cohesive_energy_eV_per_atom": 4.01, "band_gap_eV": 0.0, "states_at_fermi_level_per_eV_per_atom": 0.85, "unenhanced_sommerfeld_coefficient_mJ_per_K2_per_mol_of_atoms": 2.0, "density_g_per_cm3": 5.6, "volume_Å3_per_atom": 14.46, "magnetic_order": "antiferromagnetic", "kind_of_order_is_decided_in_this_method": false, "net_moment_μB_per_formula_unit": 0.0, "dimensions_of_bonding": 3, "is_polar": false, "nearest_neighbours_Å": {"Ti–Mn": 2.63, "Mn–Al": 2.66}, "neighbours": {"Ti1": "8 Mn at 2.68 Å and 6 Ti (2 at 3.02 and 4 at 3.12 Å)", "Ti2": "8 Mn (4 at 2.63 and 4 at 2.67 Å), 1 Al at 2.91 Å and 5 Ti (1 at 3.02 and 4 at 3.12 Å)", "Mn1": "8 Ti (4 at 2.67 and 4 at 2.68 Å) and 6 Mn (1 at 2.93, 1 at 3.05 and 4 at 3.12 Å)", "Mn2": "4 Ti at 2.63 Å, 4 Al at 2.66 Å and 2 Mn at 2.93 and 2.96 Å", "Al": "8 Mn at 2.66 Å, 2 Ti at 2.91 Å and 4 Al at 3.12 Å"}, "lowest_mixture_of_other_formulas": [{"formula": "TiMn2", "space_group": "P6_3/mmc", "share_of_atoms": 0.5, "formation_energy_eV_per_atom": -0.134, "structure_is_from": "the Materials Project"}, {"formula": "Ti2MnAl", "space_group": "F-43m", "share_of_atoms": 0.333, "formation_energy_eV_per_atom": -0.368, "structure_is_from": "the Materials Project"}, {"formula": "Mn2TiAl", "space_group": "Fm-3m", "share_of_atoms": 0.167, "formation_energy_eV_per_atom": -0.299, "structure_is_from": "the Materials Project"}], "energy_above_that_mixture_meV_per_atom": 51}, "structure": {"cell": {"a": 3.124, "c": 11.853}, "sites": [["Ti", "1a", 0, 0, 0], ["Ti", "2g", 0, 0, 0.2546], ["Mn", "2h", 0.5, 0.5, 0.1285], ["Mn", "2h", 0.5, 0.5, 0.3753], ["Al", "1b", 0, 0, 0.5]], "relaxed_in": "r²SCAN", "before_relaxation": {"source": "a calculated one from the Alexandria database", "space_group": "P4/mmm", "cell": {"a": 3.007, "c": 11.766}, "sites": [["Ti", "1a", 0, 0, 0], ["Ti", "2g", 0, 0, 0.2519], ["Mn", "2h", 0.5, 0.5, 0.1274], ["Mn", "2h", 0.5, 0.5, 0.377], ["Al", "1b", 0, 0, 0.5]]}}, "notes_on_the_results": {"notes": ["The hull is built from a list of measured and predicted phases of these elements, in the same method. Most of those were relaxed by a learned potential and then loosely by DFT, which in a few left the potential's cell as it was. Where a further search of such a phase's structure and magnetic order ended lower and lowers the hull, that result counts.", "The magnetic order is undecided, since the lowest states are too close to rank with confidence."]}, "run_times": {"relaxation_and_ground_state": ["The learned potential PET-OMat, first guess at the structure, which DFT may not use (8 atoms): 9 s on 4 vCPUs (AMD EPYC).", "r²SCAN single point, 17 runs (spin-polarised): from 19 s (8 atoms, 72 k-points) to 6.8 min (16 atoms, 196 k-points, light settings) on 4 vCPUs (AMD EPYC), summing to 28 min.", "r²SCAN single point, 4 runs (16 atoms, 200 k-points, spin-polarised, light settings): 2.9 to 4.8 min each on 16 vCPUs (AMD EPYC), summing to 16 min.", "r²SCAN relaxation, 10 runs (spin-polarised): from 15 s (8 atoms, 768 k-points, 5 steps) to 34 s (16 atoms, 243 k-points, 8 steps) on 16 vCPUs (AMD EPYC), summing to 3.9 min.", "r²SCAN single point, 23 runs: from 8 s (8 atoms, 392 k-points, light settings) to 48 s (16 atoms, 200 k-points, spin-polarised, light settings) on 4 vCPUs (AMD EPYC), summing to 9.5 min.", "r²SCAN single point, 7 runs (16 atoms, spin-polarised): from 10 s to 23 s (both of those: 200 k-points, light settings) on 16 vCPUs (AMD EPYC), summing to 2.1 min.", "r²SCAN single point with band energies (16 atoms, 512 k-points, bands at 120 k-points, spin-polarised): 33 s on 16 vCPUs (AMD EPYC).", "Together these used 8.5 vCPU-hours."]}}